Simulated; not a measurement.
{"formula": "Rb2InWF6", "space_group": "Fm-3m", "property": "effective masses", "method": {"name": "r²SCAN+U without spin–orbit coupling or phonons, as the bare bands' conductivity masses, averaged over each edge's carriers at 300 K", "program": "The DFT code and BoltzTraP2 26.3.1"}, "notes": ["The distance to the next band is the least at one k-point, among the states within 0.1 eV of the edge.", "The masses are averaged over magnetic domains.", "Spin–orbit coupling on its heavy atoms can change the masses markedly.", "The moments are held in their order, which a real crystal may have lost at 300 K. Another order, even of nearly the same energy, can halve or double a heavy mass.", "Values are capped at 50 mₑ. A heavier mass is only rough, and the interpolation's noise can make it far too light.", "These masses can depend strongly on the U, and with the same U two codes differed by a quarter in one of our tests. Real carriers in such a crystal may hop as small polarons, which are left out.", "The remaining notes are on the crystal's structure and ground state.", "The gap in r²SCAN+U may be too narrow, but a U on Mo or W can also open a gap in a crystal that is really a metal.", "The magnetic orders were compared without spin–orbit coupling, which is strong on W, and can change which is lowest.", "r²SCAN+U can choose the wrong magnetic order, or give one to a crystal that really has none."], "caution": "Some of these results are doubtful; see the notes after them.", "structure": {"cell": {"a": 9.249}, "sites": [["Rb", "8c", 0.25, 0.25, 0.25], ["In", "4a", 0, 0, 0], ["W", "4b", 0.5, 0.5, 0.5], ["F", "24e", 0.2759, 0, 0]], "relaxed_in": "r²SCAN+U (U = 3 eV on W)", "starting_structure": "a calculated one from the Alexandria database"}, "values": {"electron_mass_mₑ": 1.7, "electron_density_of_states_mass_mₑ": 6.6, "effective_density_of_conduction_states_at_300_K_per_cm3": 4.2e+20, "distance_to_the_next_conduction_band_of_its_spin_eV": 0.11, "hole_mass_mₑ": "over 50", "hole_density_of_states_mass_mₑ": 36, "effective_density_of_valence_states_at_300_K_per_cm3": 5.3e+21, "distance_to_the_next_valence_band_of_its_spin_eV": 0.0}, "ground_state": {"method": "r²SCAN+U", "program": "dft", "energy_above_hull_meV_per_atom": 173, "magnetic_order": "antiferromagnetic", "kind_of_order_is_decided_in_this_method": false}, "notes_on_the_results": {"notes": ["Holes: 75 mₑ in all directions. Their density-of-states mass, with all bands and valleys, is 35.6 mₑ. At the edge's own wavevector, the next band of its spin lies 0.01 eV lower. Among the states within 0.1 eV of the edge, that vertical distance falls to zero.", "The magnetic cell is twice as large as the crystal's primitive cell. That folds the bands, so the next band can be the same one, brought from another wavevector.", "The remaining notes are on the crystal's structure and ground state.", "The lowest calculated mixture of competing phases rests on the fitted energy of W, with which that metal's compounds are usually off by 0.1 eV for each of its atoms, and seldom by over 0.3. Alloys and other metal-rich compounds of W are left out in r²SCAN+U, and one of them might lower the mixture.", "The magnetic order is undecided, since the lowest states are too close to rank with confidence.", "The gap depends on the order: in r²SCAN+U and on the same k-points, another state, with a net moment of 3.0 μB per formula unit, has a gap that is 0.11 eV narrower."], "on_the_method": {"known_error": "We have no test on magnets or on bands as narrow as its holes', whose masses depend strongly on the functional and the U, and whose real carriers often hop as small polarons."}}, "run_times": {"this_property": ["r²SCAN+U single point with band energies, 5 runs (20 atoms, 108 k-points, spin-polarised): from 9 s (bands at 28 k-points) to 2.0 min (bands at 320 k-points) on 16 vCPUs, summing to 5.8 min.", "BoltzTraP2, band interpolation and Boltzmann transport (20 atoms, 12 bands, 430 irreducible k-points): 6 s on 4 vCPUs (AMD EPYC).", "Together these used 93 vCPU-minutes."]}}